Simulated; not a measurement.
{"formula": "CdZnO2", "space_group": "Pmn2_1", "property": "band gap", "method": {"name": "HSE06, without phonons or spin–orbit coupling, but for the values that name the coupling", "program": "dft", "known_error": "In our tests on 31 oxides and halides of Zn, Cd, Ga, In, Ge, Sn or Sb, HSE06's gap was nearly always narrower than the measured one, by 0.55 eV on average."}, "caution": "The crystal's structure or ground state is in some doubt; see the notes after the results.", "structure": {"cell": {"a": 3.366, "b": 6.925, "c": 4.734}, "sites": [["Cd", "2a", 0, 0.1399, 0], ["Zn", "2a", 0, 0.6143, 0.0076], ["O", "2a", 0, 0.3991, 0.7321], ["O", "2a", 0, 0.8571, 0.7968]], "relaxed_in": "r²SCAN", "starting_structure": "a calculated one from the Alexandria database"}, "values": {"band_gap_eV": 1.47, "gap_type": "direct", "valence_top_at": "Γ", "conduction_bottom_at": "Γ", "least_direct_gap_eV": 1.47, "band_gap_with_spin_orbit_eV": 1.45}, "ground_state": {"method": "r²SCAN", "program": "dft", "energy_above_hull_meV_per_atom": 66, "band_gap_eV": 0.38, "magnetic_order": "none"}, "notes_on_the_results": {"notes": ["The gap with spin–orbit coupling is HSE06's, less the 0.02 eV that the coupling takes from the gap in r²SCAN on this structure.", "The remaining notes are on the crystal's structure and ground state.", "Another structure of this formula, one from Alexandria in space group Pna2_1, lies 25 meV per atom below the crystal."]}, "run_times": {"this_property": ["HSE06 single point (8 atoms, 128 k-points): 12 s on 16 vCPUs (AMD EPYC).", "r²SCAN+SOC single point with band energies (8 atoms, 120 k-points, with a search for the band edges over many further k-points): 19 s on 16 vCPUs (AMD EPYC).", "Together these used 8.3 vCPU-minutes.", "Of these, the runs added for a study of the band edges with spin–orbit coupling (methods run: r²SCAN+SOC) used 5.1 vCPU-minutes.", "A calculation may also rest on runs that weren't added for it."]}}